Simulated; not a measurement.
{"formula": "Na4SrF6", "space_group": "R-3c", "property": "refractive index and optical absorption", "method": {"name": "r²SCAN by independent particles, moved to HSE06's gap, without excitons, local fields, phonons or spin–orbit coupling", "program": "dft", "known_error": "In our tests on 54 crystals with direct gaps over 1.2 eV, it missed the refractive index measured below the gap by 3% on average, while Abbe numbers were about a quarter too high, and absorption near the edge was often only half the measured."}, "notes": ["The onsets rest on HSE06's gap, which is too narrow in such halides, and leave out excitons, which lower a real edge and so take back part of that error. In our tests on five, that gap lay from 1.5 eV under the measured edge of absorption to 0.3 above it.", "The remaining notes are on the crystal's structure and ground state.", "The gap of a halide in r²SCAN is typically 25 to 35% too narrow, by our tests."], "caution": "The crystal's structure or ground state is in some doubt; see the notes after the results.", "values": {"refractive_index_at_long_wavelengths": 1.31, "electronic_permittivity": 1.71, "refractive_index_at_589_nm": 1.31, "refractive_index_at_589_nm_by_polarisation": {"across c": 1.31, "along c": 1.32}, "birefringence_at_long_wavelengths": 0.015, "birefringence_at_589_nm": 0.016, "abbe_number": 79, "onset_of_direct_absorption_at_1_per_μm_eV": 6.93, "onset_above_band_gap_eV": 0.07, "onset_of_direct_absorption_at_10_per_μm_eV": 8.03, "direct_absorption_at_589_nm_per_μm": 0, "efficiency_of_an_ideal_solar_cell_0.5_μm_thick_by_direct_absorption_percent": 0.0}, "structure": {"cell": {"a": 10.473, "c": 12.281}, "sites": [["Na", "6a", 0, 0, 0.25], ["Na", "18e", 0.276, 0, 0.25], ["Sr", "6b", 0, 0, 0], ["F", "36f", 0.1125, 0.1926, 0.3699]], "relaxed_in": "r²SCAN", "starting_structure": "a guess, made by putting other elements into a known structure and scaling its cell"}, "ground_state": {"method": "r²SCAN", "program": "dft", "energy_above_hull_meV_per_atom": 225, "magnetic_order": "none"}, "notes_on_the_results": {"notes": ["Every transition is moved up by 1.34 eV, which makes the least direct gap 6.86 eV, as in HSE06. That is also its band gap.", "The transition across r²SCAN's least direct gap, at Γ, is weak: its Kane energy 2|p|²/m is 0.76 eV, as a mean over polarisations (1.1 across c and 0.00 along c). That is summed over the 4 transitions within about 0.03 eV of the lowest. The first transition at that point whose mean Kane energy is 1 eV or more lies 0.86 eV higher.", "The polarisations' onsets lie close together: their spread, from where one reaches 1 per μm to where all do, is 0.07 eV.", "Up to 14 eV, the mean ε₂, smoothed by 0.1 eV, has a peak of 1.2 at 12.4 eV.", "The remaining notes are on the crystal's structure and ground state.", "The crystal's relaxation moved far from the starting structure."]}, "run_times": {"this_property": ["HSE06 single point with band energies (22 atoms, 3×3×3 k-mesh, bands at 3 k-points): 25 s on 16 vCPUs (Intel Xeon).", "r²SCAN single point with independent-particle optics (22 atoms, 54 k-points, 181 bands, k·p interpolation between the k-points): 1.7 min on 4 vCPUs (Intel Xeon).", "r²SCAN single point with independent-particle optics (22 atoms, 54 k-points, 1 k-point for the optics, 62 empty bands): 27 s on 4 vCPUs (Intel Xeon).", "Together these used 15 vCPU-minutes."]}}